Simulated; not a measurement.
{"formula": "InSnSb2", "space_group": "R-3m", "property": "plasma frequency and Fermi velocity", "method": {"name": "r²SCAN+rVV10", "program": "The DFT code and BoltzTraP2 26.3.1", "known_error": "In our tests on 28 metals, its plasma frequencies missed the measured ones by 13% in the median and were mostly too high, most of all in the magnets Fe and FeSn, at 1.7 and 2.6 times the measured."}, "notes": ["BoltzTraP2 interpolated the bands from 1248 irreducible k-points. The sums over the Fermi surface are at 300 K, without spin–orbit coupling. The plasma frequency is Drude's, unscreened. All electrons are taken to have one mean free path λ, which isn't calculated. Correlations that make electrons heavier are left out."], "structure": {"cell": {"a": 4.292, "c": 21.125}, "sites": [["In", "3a", 0, 0, 0], ["Sn", "3b", 0, 0, 0.5], ["Sb", "6c", 0, 0, 0.2502]], "relaxed_in": "r²SCAN+rVV10", "starting_structure": "a calculated one from the Alexandria database"}, "values": {"plasma_frequency_eV": 7.52, "rms_fermi_velocity_1e5_m_per_s": 10.5, "resistivity_times_mean_free_path_1e-16_ohm_m2": 9.87}, "ground_state": {"method": "r²SCAN+rVV10", "program": "dft", "energy_above_hull_meV_per_atom": 73, "magnetic_order": "none"}, "notes_on_the_results": {"notes": ["On their own k-mesh, these sums have 0.56 states per eV and atom at the Fermi level.", "The resistivity times λ is 9.80 × 10⁻¹⁶ Ω m² in the ab plane and 9.99 along c, with a harmonic mean of 9.87."]}, "run_times": {"this_property": ["r²SCAN+rVV10 single point with band energies, 2 runs (4 atoms, 500 k-points): 10 s (bands at 98 k-points) and 11 s (bands at 213 k-points) on 4 vCPUs (AMD EPYC).", "r²SCAN+rVV10 single point with band energies, 5 runs (4 atoms, 500 k-points): from 5 s (bands at 512 k-points) to 10 s (bands at 1,248 k-points) on 16 vCPUs (AMD EPYC), summing to 37 s.", "BoltzTraP2, band interpolation and Boltzmann transport, 4 runs (4 atoms, 4 bands): from 16 s (98 irreducible k-points) to 24 s (1,248 irreducible k-points) on 4 vCPUs (AMD EPYC), summing to 76 s.", "Together these used 16 vCPU-minutes."]}}